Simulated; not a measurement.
{"series": "Responses to fields and strains: Al0.75Sc0.25N with n La on cation sites, in a cell of 48 formula units, as a film at -1% strain", "what_changes": "the number n", "about": "These values are gathered from the members' own records, and the series may have further members that aren't given here. A pair of members is compared in the methods that have both. The methods disagree on it if two put it in opposite orders, each by more than any stated margin, and it's otherwise too close to tell if one is within that margin. Signs are counted likewise. A percentage is null where the mean size is within the margin. Agreement between methods doesn't show that they're right.", "quantities": [{"quantity": "the wurtzite phase's static permittivity along c", "methods_and_checks": ["DFT, for one domain at 0 K, from structures that the learned potential PET-MAD proposed. Each functional has its own relaxations. Against measurements, the static permittivity of stress-free cells in r²SCAN+rVV10 had errors of −35 to +15% (9 values) in AlN and its alloys."], "members": [{"member": "n = 0 (Al36Sc12N48)", "r²SCAN+rVV10": 11.41, "r²SCAN": 11.44, "PBEsol": 12.16, "LDA": 11.94}, {"member": "n = 4 (Al32Sc12La4N48)", "r²SCAN+rVV10": 14.28, "r²SCAN": 14.31, "PBEsol": 15.23, "LDA": 15.06}, {"member": "n = 8 (Al28Sc12La8N48)", "r²SCAN+rVV10": 15.67, "r²SCAN": 15.83, "PBEsol": 16.57, "LDA": 16.28}], "agreement": {"margin": 0.05, "all methods": {"on_each_member's_sign": {"agree": 3, "disagree": 0}, "on_each_pair's_order": {"agree": 3, "disagree": 0}}, "r²SCAN against r²SCAN+rVV10": {"on_each_member's_sign": {"agree": 3, "disagree": 0}, "on_each_pair's_order": {"agree": 3, "disagree": 0}, "mean_difference": 0.0733, "mean_absolute_difference_as_percent_of_the_mean_size": 0.5, "mean_absolute_difference_in_changes_between_members_as_percent_of_their_mean_size": 3.1}, "PBEsol against r²SCAN+rVV10": {"on_each_member's_sign": {"agree": 3, "disagree": 0}, "on_each_pair's_order": {"agree": 3, "disagree": 0}, "mean_difference": 0.867, "mean_absolute_difference_as_percent_of_the_mean_size": 6.3, "mean_absolute_difference_in_changes_between_members_as_percent_of_their_mean_size": 4.7}, "LDA against r²SCAN+rVV10": {"on_each_member's_sign": {"agree": 3, "disagree": 0}, "on_each_pair's_order": {"agree": 3, "disagree": 0}, "mean_difference": 0.64, "mean_absolute_difference_as_percent_of_the_mean_size": 4.6, "mean_absolute_difference_in_changes_between_members_as_percent_of_their_mean_size": 5.9}}}, {"quantity": "the wurtzite phase's e33, in C/m²", "methods_and_checks": ["DFT, for one domain at 0 K, from structures that the learned potential PET-MAD proposed. Each functional has its own relaxations. Against measurements, the constants e of stress-free cells in r²SCAN+rVV10 had errors of −13 to +24% (14 values) in AlN and its alloys."], "members": [{"member": "n = 0 (Al36Sc12N48)", "r²SCAN+rVV10": 1.95, "r²SCAN": 1.88, "PBEsol": 2.03, "LDA": 2.15}, {"member": "n = 4 (Al32Sc12La4N48)", "r²SCAN+rVV10": 2.08, "r²SCAN": 2.01, "PBEsol": 2.23, "LDA": 2.33}, {"member": "n = 8 (Al28Sc12La8N48)", "r²SCAN+rVV10": 1.72, "r²SCAN": 1.68, "PBEsol": 1.87, "LDA": 1.97}], "agreement": {"margin": 0.015, "all methods": {"on_each_member's_sign": {"agree": 3, "disagree": 0}, "on_each_pair's_order": {"agree": 3, "disagree": 0}}, "r²SCAN against r²SCAN+rVV10": {"on_each_member's_sign": {"agree": 3, "disagree": 0}, "on_each_pair's_order": {"agree": 3, "disagree": 0}, "mean_difference": -0.06, "mean_absolute_difference_as_percent_of_the_mean_size": 3.1, "mean_absolute_difference_in_changes_between_members_as_percent_of_their_mean_size": 8.3}, "PBEsol against r²SCAN+rVV10": {"on_each_member's_sign": {"agree": 3, "disagree": 0}, "on_each_pair's_order": {"agree": 3, "disagree": 0}, "mean_difference": 0.127, "mean_absolute_difference_as_percent_of_the_mean_size": 6.6, "mean_absolute_difference_in_changes_between_members_as_percent_of_their_mean_size": 19.4}, "LDA against r²SCAN+rVV10": {"on_each_member's_sign": {"agree": 3, "disagree": 0}, "on_each_pair's_order": {"agree": 3, "disagree": 0}, "mean_difference": 0.233, "mean_absolute_difference_as_percent_of_the_mean_size": 12.2, "mean_absolute_difference_in_changes_between_members_as_percent_of_their_mean_size": 13.9}}}, {"quantity": "the wurtzite phase's d33 with its plane clamped, in pm/V", "methods_and_checks": ["DFT, for one domain at 0 K, from structures that the learned potential PET-MAD proposed. Each functional has its own relaxations. Against measurements, the constants d of stress-free cells in r²SCAN+rVV10 had errors of −22 to +28% (9 values) in AlN and its alloys."], "members": [{"member": "n = 0 (Al36Sc12N48)", "r²SCAN+rVV10": 7.1, "r²SCAN": 6.79, "PBEsol": 8.1, "LDA": 8.34}, {"member": "n = 4 (Al32Sc12La4N48)", "r²SCAN+rVV10": 8.36, "r²SCAN": 8.15, "PBEsol": 9.91, "LDA": 9.89}, {"member": "n = 8 (Al28Sc12La8N48)", "r²SCAN+rVV10": 7.42, "r²SCAN": 7.28, "PBEsol": 8.8, "LDA": 8.9}], "agreement": {"margin": 0.05, "all methods": {"on_each_member's_sign": {"agree": 3, "disagree": 0}, "on_each_pair's_order": {"agree": 3, "disagree": 0}}, "r²SCAN against r²SCAN+rVV10": {"on_each_member's_sign": {"agree": 3, "disagree": 0}, "on_each_pair's_order": {"agree": 3, "disagree": 0}, "mean_difference": -0.22, "mean_absolute_difference_as_percent_of_the_mean_size": 2.9, "mean_absolute_difference_in_changes_between_members_as_percent_of_their_mean_size": 13.5}, "PBEsol against r²SCAN+rVV10": {"on_each_member's_sign": {"agree": 3, "disagree": 0}, "on_each_pair's_order": {"agree": 3, "disagree": 0}, "mean_difference": 1.31, "mean_absolute_difference_as_percent_of_the_mean_size": 17.2, "mean_absolute_difference_in_changes_between_members_as_percent_of_their_mean_size": 43.7}, "LDA against r²SCAN+rVV10": {"on_each_member's_sign": {"agree": 3, "disagree": 0}, "on_each_pair's_order": {"agree": 3, "disagree": 0}, "mean_difference": 1.42, "mean_absolute_difference_as_percent_of_the_mean_size": 18.6, "mean_absolute_difference_in_changes_between_members_as_percent_of_their_mean_size": 23.0}}}, {"quantity": "the wurtzite phase's thickness coupling kt², in %", "methods_and_checks": ["DFT, for one domain at 0 K, from structures that the learned potential PET-MAD proposed. Each functional has its own relaxations. Against measurements, the coupling of stress-free cells in r²SCAN+rVV10 had errors of −4 to +94% (7 values) in AlN and its alloys."], "members": [{"member": "n = 0 (Al36Sc12N48)", "r²SCAN+rVV10": 12.0, "r²SCAN": 11.2, "PBEsol": 13.3, "LDA": 14.5}, {"member": "n = 4 (Al32Sc12La4N48)", "r²SCAN+rVV10": 12.1, "r²SCAN": 11.5, "PBEsol": 14.1, "LDA": 14.8}, {"member": "n = 8 (Al28Sc12La8N48)", "r²SCAN+rVV10": 8.4, "r²SCAN": 8.0, "PBEsol": 10.1, "LDA": 10.8}], "agreement": {"margin": 0.15, "all methods": {"on_each_member's_sign": {"agree": 3, "disagree": 0}, "on_each_pair's_order": {"agree": 2, "disagree": 0, "too_close_to_tell": 1}}, "r²SCAN against r²SCAN+rVV10": {"on_each_member's_sign": {"agree": 3, "disagree": 0}, "on_each_pair's_order": {"agree": 2, "disagree": 0, "too_close_to_tell": 1}, "mean_difference": -0.6, "mean_absolute_difference_as_percent_of_the_mean_size": 5.5, "mean_absolute_difference_in_changes_between_members_as_percent_of_their_mean_size": 10.8}, "PBEsol against r²SCAN+rVV10": {"on_each_member's_sign": {"agree": 3, "disagree": 0}, "on_each_pair's_order": {"agree": 2, "disagree": 0, "too_close_to_tell": 1}, "mean_difference": 1.67, "mean_absolute_difference_as_percent_of_the_mean_size": 15.4, "mean_absolute_difference_in_changes_between_members_as_percent_of_their_mean_size": 18.9}, "LDA against r²SCAN+rVV10": {"on_each_member's_sign": {"agree": 3, "disagree": 0}, "on_each_pair's_order": {"agree": 2, "disagree": 0, "too_close_to_tell": 1}, "mean_difference": 2.53, "mean_absolute_difference_as_percent_of_the_mean_size": 23.4, "mean_absolute_difference_in_changes_between_members_as_percent_of_their_mean_size": 8.1}}}, {"quantity": "the wurtzite phase's C33, in GPa", "methods_and_checks": ["DFT, for one domain at 0 K, from structures that the learned potential PET-MAD proposed. Each functional has its own relaxations. Against measurements, the stiffness of stress-free cells in r²SCAN+rVV10 had errors of −16 to +14% (19 values) in AlN and its alloys."], "members": [{"member": "n = 0 (Al36Sc12N48)", "r²SCAN+rVV10": 275.0, "r²SCAN": 276.0, "PBEsol": 251.0, "LDA": 258.0}, {"member": "n = 4 (Al32Sc12La4N48)", "r²SCAN+rVV10": 248.0, "r²SCAN": 247.0, "PBEsol": 225.0, "LDA": 236.0}, {"member": "n = 8 (Al28Sc12La8N48)", "r²SCAN+rVV10": 232.0, "r²SCAN": 230.0, "PBEsol": 212.0, "LDA": 221.0}], "agreement": {"margin": 1.5, "all methods": {"on_each_member's_sign": {"agree": 3, "disagree": 0}, "on_each_pair's_order": {"agree": 3, "disagree": 0}}, "r²SCAN against r²SCAN+rVV10": {"on_each_member's_sign": {"agree": 3, "disagree": 0}, "on_each_pair's_order": {"agree": 3, "disagree": 0}, "mean_difference": -0.667, "mean_absolute_difference_as_percent_of_the_mean_size": 0.5, "mean_absolute_difference_in_changes_between_members_as_percent_of_their_mean_size": 7.0}, "PBEsol against r²SCAN+rVV10": {"on_each_member's_sign": {"agree": 3, "disagree": 0}, "on_each_pair's_order": {"agree": 3, "disagree": 0}, "mean_difference": -22.3, "mean_absolute_difference_as_percent_of_the_mean_size": 8.9, "mean_absolute_difference_in_changes_between_members_as_percent_of_their_mean_size": 9.3}, "LDA against r²SCAN+rVV10": {"on_each_member's_sign": {"agree": 3, "disagree": 0}, "on_each_pair's_order": {"agree": 3, "disagree": 0}, "mean_difference": -13.3, "mean_absolute_difference_as_percent_of_the_mean_size": 5.3, "mean_absolute_difference_in_changes_between_members_as_percent_of_their_mean_size": 14.0}}}]}